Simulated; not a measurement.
{"formula": "GaN", "space_group": "P6_3mc", "property": "the electronic and static permittivities, Born charges and optical vibrations at Γ", "method": {"name": "the dielectric response, starting from the crystal as relaxed in PBEsol", "program": "our DFT code", "run_in": "PBEsol", "as_run": ["Our DFT code calculated the response to a field and the vibrations at Γ by perturbation theory in PBEsol, for the relaxed crystal. The k-mesh may be coarse for the vibrations. It wasn't refined further, since a small error in their forces would change the static permittivity by under 4%."], "by_quantity": ["birefringence: PBEsol, of the electrons alone, at long wavelengths; in size", "refractive index: PBEsol, of the electrons alone, at long wavelengths"], "in_general": "Perturbation theory gives the electronic permittivity and, except in most magnets, the Born charges. Where it can't take the ground state's functional, another stands in. Harmonic vibrations give the ions' part. Against measurements, r²SCAN's electronic permittivity was typically 5% off (HSE06's 2%), at worst 31% high or 66% low, and the top frequency 3%. Across 120 crystals, r²SCAN's static permittivity was typically 4% off below 20, and 21% above. Our DFT code gives the electrons' response and force constants. A repeat uses VASP. Our own scripts take slopes where runs give only forces or Berry phases, impose symmetry and sum rules, find the modes, and apply Gonze and Lee's formulas."}, "caution": "Some of these results are doubtful; see the notes after them.", "structure": {"cell": {"a": 3.183, "c": 5.185}, "sites": [["Ga", "2b", "1/3", "2/3", 0], ["N", "2b", "1/3", "2/3", 0.3767]], "relaxed_in": "PBEsol", "starting_structure": "a calculated one from the Materials Project"}, "values": {"electronic_permittivity": 5.9, "static_permittivity": 10.5, "refractive_index": 2.429, "birefringence": 0.038, "lowest_optical_vibration_at_Γ_in_cm⁻¹": 136, "highest_vibration_at_Γ_without_the_longitudinal_shift_in_cm⁻¹": 678, "highest_vibration_at_Γ_with_the_longitudinal_shift_in_cm⁻¹": 717}, "notes_on_the_results": {"notes": ["Our DFT code calculated the response to a field and the vibrations at Γ by perturbation theory in PBEsol, for the relaxed crystal. The k-mesh may be coarse for the vibrations. It wasn't refined further, since a small error in their forces would change the static permittivity by under 4%.", "Electronic permittivity ε∞, with the ions held: 5.84 in the plane of a and b and 6.02 along c, with a mean of 5.90. Well below the gap and above the vibrations, the mean gives a refractive index of 2.429, and the birefringence is 0.038, with the higher index for a field along c.", "Born charges in e, as means over directions: Ga +2.66, N −2.66. For a shift and a field along c they are +2.75 and −2.75.", "Static permittivity, with the ions free and the cell held: 10.1 in the plane of a and b and 11.2 along c, with a mean of 10.5. Of the 4.55 that the ions add to the mean, 2.84 comes from the vibration at 545 cm⁻¹ (kinetic energy 83% N and 17% Ga) and 1.72 from that at 522 cm⁻¹ (83% N and 17% Ga). The polar vibrations' mean frequency, weighted by what each adds and taken over inverse squares, is 536 cm⁻¹.", "Optical vibrations at Γ, without the longitudinal shift, in cm⁻¹: 136 (×2), 327, 522*, 545* (×2), 554 (×2), 678. Those marked * are infrared-active. The lowest one's kinetic energy is 88% Ga and 12% N, and the highest one's 100% N. With the field that a long polar wave brings, the highest frequency in any direction is 717 cm⁻¹, and that vibration's kinetic energy is 83% N and 17% Ga."]}, "run_times": {"this_calculation": ["Our DFT code, PBEsol DFPT Γ-point phonons, permittivity and Born charges with their ground state (4 atoms, 486 k-points, 1,152-point k-mesh for the field's response in a reduced basis): 41 s on 4 vCPUs (Intel Xeon)."]}}